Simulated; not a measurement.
{"formula": "Pd4Cu5Al", "space_group": "P-1", "property": "relaxed structure and formation energy", "method": {"name": "r²SCAN", "program": "dft", "known_error": "On alloys and other crystals with few anions or none in our tests, it missed measured formation enthalpies by 0.05 eV per atom and volumes by 1.5% on average. Its competing phases and elements may have used any of our builds. Put on one zero, their energies agreed within 0.13 meV per atom in nine of ten, but about one magnetic run in fifty ended in another state."}, "notes": ["A learned potential took the relaxation's first steps, and DFT finished it. No distortion of lower symmetry was looked for, except any that an order of spins or orbitals brings, so the crystal may be unstable against one.", "The hull is built from a list of measured and predicted phases of these elements, in the same method. Most of those were relaxed by a learned potential and then loosely by DFT, which in a few left the potential's cell as it was.", "In our tests the cohesive energies of 22 transition metals missed by 0.4 eV per atom on average, and a compound carries its elements' errors in proportion.", "The states at the Fermi level are averaged over about 0.1 eV.", "A label such as Pd1 counts that element's sites, in the structure's order.", "The formation energy is relative to fcc Pd (ferromagnetic in r²SCAN, unlike the real metal; the moments lower that metal by about 10 meV per Pd atom), fcc Cu and fcc Al.", "Our list of phases has no other structure of this formula, so none was compared."], "structure": {"cell": {"a": 4.367, "b": 5.238, "c": 6.165, "alpha": 75.86, "beta": 73.73, "gamma": 80.55}, "sites": [["Pd", "2i", 0.1849, 0.7934, 0.6126], ["Pd", "2i", 0.3828, 0.5997, 0.1999], ["Cu", "1a", 0, 0, 0], ["Cu", "2i", 0.2131, 0.2871, 0.603], ["Cu", "2i", 0.4108, 0.0893, 0.1962], ["Al", "1c", 0, 0.5, 0]], "relaxed_in": "r²SCAN", "before_relaxation": {"source": "a calculated one from the Alexandria database", "space_group": "P-1", "cell": {"a": 4.421, "b": 5.3, "c": 6.24, "alpha": 75.84, "beta": 73.83, "gamma": 80.47}, "sites": [["Pd", "2i", 0.1842, 0.7919, 0.6137], ["Pd", "2i", 0.3824, 0.5992, 0.1993], ["Cu", "1a", 0, 0, 0], ["Cu", "2i", 0.2137, 0.2865, 0.6025], ["Cu", "2i", 0.4103, 0.0889, 0.1974], ["Al", "1c", 0, 0.5, 0]]}}, "values": {"formation_energy_eV_per_atom": -0.309, "energy_above_hull_meV_per_atom": 30, "cohesive_energy_eV_per_atom": 4.26, "band_gap_eV": 0.0, "states_at_fermi_level_per_eV_per_atom": 0.26, "unenhanced_sommerfeld_coefficient_mJ_per_K2_per_mol_of_atoms": 0.61, "density_g_per_cm3": 9.8, "volume_Å3_per_atom": 13.06, "magnetic_order": "none", "dimensions_of_bonding": 3, "is_polar": false, "nearest_neighbours_Å": {"Pd–Al": 2.5, "Cu–Cu": 2.54}, "neighbours": {"Pd1": "1 Al at 2.50 Å, 8 Cu at 2.58 to 2.72 Å and 3 Pd (1 at 2.80, 1 at 2.81 and 1 at 2.83 Å) [cuboctahedron]", "Pd2": "2 Al at 2.52 and 2.65 Å, 7 Cu at 2.58 to 2.73 Å and 3 Pd (1 at 2.78, 1 at 2.81 and 1 at 2.83 Å) [cuboctahedron]", "Cu1": "6 Cu (2 at 2.54, 2 at 2.55 and 2 at 2.58 Å), 2 Al at 2.62 Å and 4 Pd (2 at 2.72 and 2 at 2.73 Å) [cuboctahedron]", "Cu2": "4 Cu at 2.55 to 2.94 Å, 7 Pd at 2.58 to 2.65 Å and 1 Al at 2.80 Å [cuboctahedron]", "Cu3": "5 Cu at 2.54 to 2.81 Å, 6 Pd at 2.58 to 2.67 Å and 1 Al at 2.83 Å [cuboctahedron]", "Al": "6 Pd (2 at 2.50, 2 at 2.52 and 2 at 2.65 Å) and 6 Cu (2 at 2.62, 2 at 2.80 and 2 at 2.83 Å) [cuboctahedron]"}, "lowest_mixture_of_other_formulas": [{"formula": "Pd4Cu3Al", "space_group": "I4/mmm", "share_of_atoms": 0.8, "formation_energy_eV_per_atom": -0.424, "structure_is_from": "Alexandria"}, {"formula": "Cu", "share_of_atoms": 0.2}], "energy_above_that_mixture_meV_per_atom": 30}, "notes_on_the_results": {"notes": ["The relaxed crystal is itself among the listed phases, one from Alexandria.", "No lower state came from starting with parallel spins."]}, "run_times": {"relaxation_and_ground_state": ["The learned potential PET-MAD, first guess at the structure, which DFT may not use (10 atoms): 13 s on 4 vCPUs (AMD EPYC).", "r²SCAN single point, 5 runs (10 atoms): from 9 s (270 k-points, light settings) to 45 s (728 k-points) on 4 vCPUs, summing to 2.2 min.", "r²SCAN relaxation, 2 runs (10 atoms): 14 s (324 k-points, 6 steps) and 76 s (728 k-points, 5 steps) on 16 vCPUs (AMD EPYC).", "r²SCAN single point with band energies (10 atoms, 378 k-points, bands at 898 k-points): 19 s on 16 vCPUs (AMD EPYC).", "Together these used 39 vCPU-minutes."]}}